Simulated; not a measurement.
{"formula": "MnPd3Al2", "space_group": "P4/mmm", "property": "altermagnetism and spin splitting", "method": {"name": "r²SCAN", "program": "dft", "known_error": "Its classing of a given order agreed with a second analysis for all 137 antiferromagnets in our tests, so it is as sure as the calculated order and structure."}, "notes": ["In the calculated order, spins are opposed in all of the Mn–Mn pairs at 3.00 Å and in none at 4.24 Å. The real crystal's pattern can be another.", "The remaining notes are on the crystal's structure and ground state.", "r²SCAN can give a metal moments that are too large, or that the real one lacks, and can choose the wrong order."], "structure": {"cell": {"a": 2.997, "c": 9.672}, "sites": [["Mn", "1a", 0, 0, 0], ["Pd", "1d", 0.5, 0.5, 0.5], ["Pd", "2h", 0.5, 0.5, 0.1831], ["Al", "2g", 0, 0, 0.3369]], "relaxed_in": "r²SCAN", "starting_structure": "a calculated one from the Alexandria database"}, "values": {"is_altermagnet": false, "largest_spin_moment_within_a_sphere_μB": 4.23}, "ground_state": {"method": "r²SCAN", "program": "dft", "energy_above_hull_meV_per_atom": 18, "magnetic_order": "antiferromagnetic"}, "notes_on_the_results": {"notes": ["It isn't an altermagnet, since a translation takes one spin's atoms to the other's, which makes the two spins' bands the same at every k-point. None of the orders that were searched is one."]}}